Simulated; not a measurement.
{"formula": "K4Ru(NO2)6", "space_group": "R-3", "property": "elastic stiffness", "method": {"name": "r²SCAN, from the stresses under strains of about 1% with the atoms relaxed, at 0 K", "program": "dft", "known_error": "In our tests of r²SCAN on semiconductors and insulators without moments, the bulk modulus was typically 6% from the measured one (167 crystals), and the shear modulus 4%, mostly too high (57)."}, "notes": ["The constants are the independent ones, in Voigt's notation, with x along a and y in the plane of a and b.", "The first three moduli are a polycrystal's, as Hill's means of Reuss's and Voigt's bounds, and they give the sound speeds and the Debye temperature. The hydrostatic bulk modulus is a single crystal's, in the limit of zero pressure. The minimum conductivity is Cahill's estimate of what vibrations alone would carry in the same solid fully disordered, at high temperature, and isn't the crystal's.", "An elastically stable crystal can still have unstable vibrations.", "The remaining notes are on the crystal's structure and ground state.", "The gap in r²SCAN is typically 20 to 30% too narrow, by our tests."], "values": {"bulk_modulus_GPa": 19.9, "shear_modulus_GPa": 11.8, "young_modulus_GPa": 29.5, "poisson_ratio": 0.25, "elastically_stable": true, "elastic_constants_GPa": {"C11": 37.2, "C12": 11.2, "C13": 12.4, "C33": 32.3, "C44": 11.9, "C14": 2.3, "C15": -1.6}, "density_g_per_cm3": 2.51, "hydrostatic_bulk_modulus_GPa": 19.9, "bulk_modulus_bounds_GPa": [19.9, 19.9], "shear_modulus_bounds_GPa": [11.5, 12.1], "universal_anisotropy_index": 0.24, "bulk_over_shear_modulus": 1.68, "young_moduli_along_x_y_z_GPa": [30.2, 30.2, 25.9], "linear_compressibilities_along_x_y_z_per_TPa": [15.8, 15.8, 18.8], "longitudinal_sound_speed_km_per_s": 3.77, "transverse_sound_speed_km_per_s": 2.17, "mean_sound_speed_km_per_s": 2.41, "debye_temperature_K": 288, "minimum_lattice_thermal_conductivity_W_per_m_K": 0.73}, "structure": {"cell": {"a": 7.41, "c": 22.289}, "sites": [["K", "6c", 0, 0, 0.1908], ["K", "6c", 0, 0, 0.38], ["Ru", "3a", 0, 0, 0], ["N", "18f", 0.0764, 0.5436, 0.6123], ["O", "18f", 0.0272, 0.7623, 0.7139], ["O", "18f", 0.0218, 0.7501, 0.9028]], "relaxed_in": "r²SCAN", "starting_structure": "a measured one from the Crystallography Open Database"}, "ground_state": {"method": "r²SCAN", "program": "dft", "energy_above_hull_meV_per_atom": 97, "magnetic_order": "none"}, "run_times": {"this_property": ["r²SCAN relaxation in a fixed cell for the elastic constants, 5 runs (23 atoms, 4×4×4 k-mesh): from 8 s (1 step) to 28 s (6 steps) on 16 vCPUs (AMD EPYC), summing to 1.8 min."]}}